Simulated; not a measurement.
{"formula": "C6H11O5N", "space_group": "P1", "property": "effective masses", "method": {"name": "r²SCAN+rVV10 without spin–orbit coupling or phonons, as the bare bands' conductivity masses, averaged over each edge's carriers at 300 K", "program": "The DFT code and BoltzTraP2 26.3.1"}, "notes": ["A carrier's mass is the harmonic mean over directions.", "The distance to the next band is the least at one k-point, among the states within 0.1 eV of the edge.", "Coordinates of k are in the reciprocal axes of the conventional cell.", "The remaining notes are on the crystal's structure and ground state.", "In a crystal of molecules, the gap in r²SCAN+rVV10 was typically 35 to 45% narrower than by G₀W₀ in our tests."], "structure": {"cell": {"a": 5.387, "b": 5.767, "c": 6.48, "alpha": 103.04, "beta": 104.6, "gamma": 103.73}, "sites": [["C", "1a", 0, 0, 0], ["C", "1a", 0.0159, 0.7896, 0.1052], ["C", "1a", 0.0889, 0.9239, 0.3574], ["C", "1a", 0.2344, 0.201, 0.3931], ["C", "1a", 0.5213, 0.2959, 0.5507], ["C", "1a", 0.7272, 0.0466, 0.9826], ["H", "1a", 0.0265, 0.9624, 0.8353], ["H", "1a", 0.1137, 0.3127, 0.451], ["H", "1a", 0.1988, 0.3868, 0.1423], ["H", "1a", 0.2226, 0.8413, 0.4537], ["H", "1a", 0.3107, 0.7489, 0.9755], ["H", "1a", 0.4104, 0.2189, 0.1358], ["H", "1a", 0.5149, 0.2795, 0.7146], ["H", "1a", 0.5901, 0.6603, 0.6689], ["H", "1a", 0.6389, 0.1808, 0.4925], ["H", "1a", 0.7812, 0.7469, 0.4334], ["H", "1a", 0.8206, 0.6445, 0.0468], ["O", "1a", 0.2135, 0.6768, 0.0677], ["O", "1a", 0.5215, 0.8699, 0.847], ["O", "1a", 0.6507, 0.5468, 0.5672], ["O", "1a", 0.7238, 0.2475, 0.1015], ["O", "1a", 0.8572, 0.9141, 0.4224], ["N", "1a", 0.2261, 0.2204, 0.1629]], "relaxed_in": "r²SCAN+rVV10", "starting_structure": "a measured one from the Crystallography Open Database"}, "values": {"electron_mass_mₑ": 5.8, "electron_masses_by_direction_mₑ": {"at 17° from [1−10]": 3.5, "at 12° from [10−1]": 6.0, "at 16° from [111]": 17}, "electron_density_of_states_mass_mₑ": 5.9, "effective_density_of_conduction_states_at_300_K_per_cm3": 3.6e+20, "conduction_bottom_at": "zone-boundary point k = (0, 0.5, 0)", "distance_to_the_next_conduction_band_eV": 0.97, "hole_mass_mₑ": 7.3, "hole_masses_by_direction_mₑ": {"at 25° from [10−1]": 3.9, "at 17° from [101]": 11, "at 15° from b": 16}, "hole_density_of_states_mass_mₑ": 9.0, "effective_density_of_valence_states_at_300_K_per_cm3": 6.8e+20, "valence_top_at": "zone-boundary point k = (0.5, 0, −0.5)", "distance_to_the_next_valence_band_eV": 0.27}, "ground_state": {"method": "r²SCAN+rVV10", "program": "dft", "energy_above_hull_meV_per_atom": 180, "magnetic_order": "none"}, "notes_on_the_results": {"on_the_method": {"known_error": "We have no test on crystals of molecules or on bands as narrow as its electrons' and holes', whose masses depend strongly on the functional, and whose real carriers often hop as small polarons."}}, "run_times": {"this_property": ["r²SCAN+rVV10 single point with band energies, 4 runs (23 atoms, 60 k-points): from 12 s (bands at 302 k-points) to 15 s (bands at 320 k-points) on 16 vCPUs, summing to 55 s.", "BoltzTraP2, band interpolation and Boltzmann transport (23 atoms, 3 bands, 432 irreducible k-points): 3 s on 4 vCPUs (AMD EPYC).", "Together these used 15 vCPU-minutes."]}}